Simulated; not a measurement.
{"formula": "Ca6ZrSe8", "space_group": "Fm-3m", "property": "electric field gradients and quadrupole couplings", "method": {"name": "r²SCAN+rVV10", "program": "dft", "known_error": "In our tests on 74 crystals, 83 quadrupole couplings of various elements lay typically 10% from the measured ones, and within 25% four times in five, though small ones can be far off."}, "notes": ["The gradients are for atoms at rest. Vzz is the tensor's principal value of largest size. A coupling is the size of eQVzz/h, for the isotope's tabulated quadrupole moment Q (Stone, IAEA, INDC(NDS)-0833, 2021). A site's number counts its element's sites in the structure's order.", "The remaining notes are on the crystal's structure and ground state.", "The gap in r²SCAN+rVV10 is typically 20 to 30% too narrow, by our tests."], "values": {"sites": {"Ca": {"Vzz_1e21_V_per_m2": 0.47, "asymmetry": 0.12, "Vzz_axis": "along ⟨110⟩", "isotope": "43Ca", "quadrupole_coupling_size_MHz": 0.466, "highest_NQR_line_MHz": 0.1}, "Zr": {"Vzz_1e21_V_per_m2": 0.0}, "Se1": {"Vzz_1e21_V_per_m2": 0.0}, "Se2": {"Vzz_1e21_V_per_m2": 2.82, "asymmetry": 0.0}}}, "structure": {"cell": {"a": 11.72}, "sites": [["Ca", "24d", 0, 0.25, 0.25], ["Zr", "4a", 0, 0, 0], ["Se", "8c", 0.25, 0.25, 0.25], ["Se", "24e", 0.2331, 0, 0]], "relaxed_in": "r²SCAN+rVV10", "starting_structure": "a calculated one, made by putting other elements into a structure from the Materials Project or the Crystallography Open Database and relaxing it with the learned potential PET-OMat"}, "ground_state": {"method": "r²SCAN+rVV10", "program": "dft", "energy_above_hull_meV_per_atom": 12, "magnetic_order": "none"}, "notes_on_the_results": {"notes": ["Among the atoms of Ca, Vzz lies along 6 different directions."]}, "run_times": {"this_property": ["r²SCAN+rVV10 single point with electric field gradients (15 atoms, 5×5×5 k-mesh): 15 s on 4 vCPUs (AMD EPYC)."]}}